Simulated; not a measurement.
{"material": "amorphous Fe₅₁Co₃₆Nb₁₃", "nominal_atomic_percent": {"Co": 36.0, "Fe": 51.0, "Nb": 13.0}, "how_its_cells_were_made": "The learned potential PET-OMat-S 1.0 cooled 4 melts of about 100 atoms (starting temperature 1700 to 1900 K) at 13 to 44 K/ps, with its pressure corrected to DFT's, to 45% of their starting temperature, and then to 300 K in a few ps. VASP, in r²SCAN at one k-point, with collinear spin from a ferromagnetic start, then relaxed each glass's atoms and volume at 0 K. So fast a quench leaves more disorder than a real glass has, and the composition may really crystallise or unmix.", "cell": "Number 4 of 4. One cell's values scatter about the glass's.", "atoms_in_the_cell": {"Co": 37, "Fe": 52, "Nb": 13}, "structure": {"method": "A learned potential's quench, relaxed in r²SCAN by VASP.", "cubic_cell_side_angstrom": 10.809, "positions_angstrom": {"Co": [[7.79, 6.96, 2.9], [9.28, 4.18, 7.43], [3.52, 8.67, 7.52], [5.94, 9.63, 7.88], [6.91, 3.54, 8.53], [1.88, 6.37, 10.29], [9.4, 10.69, 4.69], [3.64, 4.61, 3.54], [9.56, 2.44, 5.75], [10.43, 6.18, 9.84], [8.23, 5.61, 9.45], [8.56, 1.97, 7.96], [4.74, 4.76, 7.37], [6.6, 7.15, 4.99], [10.25, 0.55, 9.44], [8.99, 7.51, 0.3], [0.86, 10.19, 3.71], [4.66, 8.76, 0.95], [9.91, 6.16, 3.04], [9.12, 2.67, 1.44], [2.33, 9.62, 5.66], [5.65, 5.82, 3.13], [2.77, 2.68, 0.7], [2.35, 1.53, 6.93], [5.57, 8.15, 3.05], [5.85, 10.65, 2.38], [1.87, 0.87, 2.13], [5.39, 5.09, 5.31], [2.47, 3.73, 7.64], [1.66, 0.07, 10.54], [1.43, 7.08, 6.18], [8.86, 9.83, 10.75], [9.02, 5.27, 0.95], [3.91, 2.99, 5.41], [4.0, 10.79, 8.99], [5.76, 3.42, 3.73], [3.8, 4.27, 9.69]], "Fe": [[8.26, 0.32, 1.92], [3.2, 6.34, 8.21], [4.13, 6.39, 10.8], [8.22, 1.58, 10.37], [1.41, 5.46, 3.52], [7.51, 7.9, 9.14], [5.8, 5.65, 9.22], [10.7, 8.93, 5.96], [5.42, 9.17, 5.54], [4.47, 2.53, 7.93], [0.29, 8.8, 10.55], [1.06, 3.13, 5.41], [7.47, 4.32, 2.36], [9.68, 3.66, 9.8], [1.72, 3.11, 2.99], [5.52, 1.04, 4.37], [5.15, 2.35, 10.3], [5.47, 7.29, 7.25], [6.43, 2.0, 1.55], [0.32, 4.43, 1.23], [8.0, 10.44, 8.59], [0.62, 6.86, 1.44], [2.67, 4.83, 1.29], [6.41, 2.9, 6.18], [2.6, 5.03, 5.76], [5.01, 4.24, 1.31], [9.97, 3.82, 3.4], [7.85, 4.83, 4.6], [6.28, 1.22, 8.35], [2.51, 1.87, 9.31], [0.61, 0.69, 5.72], [9.66, 6.83, 7.53], [9.03, 7.43, 4.98], [1.1, 7.68, 8.37], [0.25, 2.39, 7.97], [2.77, 8.65, 10.1], [5.07, 8.15, 9.51], [7.24, 0.43, 6.18], [10.52, 0.12, 1.25], [7.18, 3.85, 0.0], [1.21, 7.87, 3.89], [1.75, 9.24, 1.65], [9.65, 0.12, 7.05], [0.41, 2.12, 0.27], [0.7, 5.13, 7.85], [10.64, 1.52, 3.36], [7.88, 8.68, 6.69], [9.81, 8.9, 8.55], [7.25, 8.85, 1.43], [1.4, 4.05, 9.85], [4.13, 2.06, 2.68], [2.55, 1.24, 4.44]], "Nb": [[9.83, 8.83, 2.5], [3.25, 7.13, 2.27], [6.56, 6.53, 0.74], [3.86, 0.26, 0.74], [10.47, 5.33, 5.47], [6.36, 10.48, 10.53], [7.91, 1.99, 3.88], [1.4, 10.26, 8.07], [3.63, 9.85, 3.47], [7.42, 5.72, 6.99], [3.8, 7.2, 5.06], [7.41, 9.57, 4.03], [4.4, 0.38, 6.48]]}}, "density": {"method": "The volume that VASP's r²SCAN gave after the learned potential's quench.", "known_error": "Against 31 measured amorphous metals it was 3% high on average, and its root-mean-square error in a change was 9%.", "g_per_cm3": 8.27}}